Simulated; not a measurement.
{"film": "Mo5Si3", "face": "Mo₅Si₃(110)", "precursor": "MoO2Cl2", "co_reactants": ["SiH2Cl2"], "about": "A calculated cycle of thermal atomic layer deposition (ALD), in growth on one face of the film itself, so it says nothing of nucleation on another material. Its values are calculated, and use a measurement only where they say so. The precursor and the process may never have been tried, and volatility wasn't calculated. * marks an adsorbed species, (g) a gas and (s) a solid. Formulas show which atoms are joined, and no multiple bonds.", "caveat": "In rev-vdW-DF2's tests of this slab with Cl, CO and an adatom, a finer k-mesh than the energies' moved an energy of adsorption by up to 0.01 eV (0.7%), a wider cell (where the site was the same) by 0.010 eV (0.5%), and more held layers by 0.11 eV (5.8%), where the percentages are of those energies' mean size.", "series": ["Thermal ALD on Mo₅Si₃(110) with SiH2Cl2, in which the metal's precursor changes", "Thermal ALD on Mo₅Si₃(110) from MoO2Cl2, in which the co-reactant changes", "Thermal ALD from MoO2Cl2 and SiH2Cl2, in which the film or its face changes"], "conditions": "MoO2Cl2 at 10 Pa for 2 s, then SiH2Cl2 at 100 Pa for 10 s, each followed by 5 s in vacuum.", "method": {"slab": "The slab was cut from the crystal at rev-vdW-DF2's lattice (a = 9.661, c = 4.905 Å), and is 6.8 Å thick, with its lowest 39% of atoms held and Si outermost. In rev-vdW-DF2 it had the lowest surface energy of 18 endings of 3 low-index faces that aren't polar, each in its smallest cell, at chemical potentials midway between those of the film's equilibria with its two neighbouring solids.", "dft": "Plane-wave PAW DFT in our DFT code. Each adsorbed fragment and each step was calculated alone on a slab about 11 to 14 Å wide. Learned potentials proposed poses and paths, and rev-vdW-DF2 gave the structures and the adsorbates' harmonic vibrations. r²SCAN+rVV10, optB88-vdW and RPBE are single points on those. optB88-vdW is close kin to rev-vdW-DF2, so their agreement shows little. RPBE has no dispersion, and can leave a molecule unbound on those structures, which acts as a false barrier to its landing, so its kinetics means little for bulky precursors.", "network": "The steps were listed by rule: the loss of each ligand, the scissions of small fragments, chosen transfers of H and of ligands, and the ways to volatile products. A step outside that list may be faster. A metal complex or silane that any of our cycles doses is taken only in the pose in which it lands, even where a step makes it on the face. Some have a form that is lower by 0.2 to about 2 eV, so such a step can be far too slow.", "rates": "Harmonic transition-state theory, on the adsorbates' own modes less a saddle's lowest, with those under 50 cm⁻¹ raised to that, and ideal gases with their full entropy. There's no tunnelling, and equivalent paths count once. Diffusion and a molecule's landing in its adsorbed state are assumed to have no barrier. An atom joins or leaves a solid, with no barrier, as a bare adatom. On a flat face a lone one usually lies well above the solid, so the last ligand may leave more easily at a real step or island. A metal atom can also do so with one of the face's O, as at a kink, and in a further run with one halogen. Either can give etching, which may or may not be real. Where DFT's layers of a compound film's own elements, or of Al or Zn, gather into islands, atoms also pass straight between those and the solids, which can speed etching as well as growth, though a step's values are a lone adatom's. Other atoms first have to leave theirs.", "simulation": "Our own mean-field rate equations, with 15 sites a nm² and nothing fitted to measurements, ran from the clean face for up to 100 cycles. Residues can go on building up for thousands, so even a growth that isn't marked as still changing may later fall, or stop. By-products never return, one with a metal, Si or B but no C or H leaves no faster than its vapour pressure in that functional allows (where it isn't also a reactant, and the calculated solids and 100 Pa of O2 can make it up; RPBE's is often many powers of ten above the others', and can give false etching), and the face keeps its structure. In a cycle, residues stay on top and block the face, and a solid that their chemical potentials favour is only noted. The precursor was also run by itself, on the steps that all its cycles on this face share, and once more with its metal's carbides, nitrides, oxides and phosphides free to grow and one atomic layer of the film within reach. Any carbon of its own can also become graphite, with no barrier, in a third such run, and in no other. In those three its own O, and its N except on a nitride, are crowded as its other fragments are. No other solid has a surface of its own, so the model can miss the growth of an oxide that ends a real window. The cycles ended sooner only where they repeated exactly, or were very slow to integrate. Any others are marked as still changing if their deposit varied by over 5% plus 0.005 atoms a nm² in the last 30, unless they swing. A swing's mean can depend on the time steps. The metal and each calculated compound of the film's two elements can grow, with no barrier to nucleation or to mixing, though a bare metal atom reaches a compound only through its pure solid, and one atomic layer of the earlier film can react in each cycle, or in the whole of a reactant's run by itself. Many windows rest on that depth. Si or B that nothing takes up stays adsorbed, so its dose limits itself by assumption. Bare foreign adatoms that are under 1e-20 a site name no solid, unless the face also holds islands of them, or bare carbon chains.", "crowding": "A fragment's binding weakens as in DFT's layers of it, or of one with the same two or more atoms other than H, and steeply beyond the densest, which a small cell can make too sharp for a large ligand. Any other, and NH3, is raised by the layer's spreading pressure times its van der Waals footprint, and if it's volatile by at most its binding. Any attraction in DFT's layers is left out, unless single atoms gather into islands. A gas with a calculated vapour pressure counts as volatile above 1e-4 Pa, a sharp switch that can itself start or stop the growth. Only this cycle's own layers lend their curves, so another cycle on this face may crowd the same fragment differently. A molecule that may lie on top of the layer takes almost no room, so one that evaporates slowly can pile up past a layer. A metal complex's saddle is raised as its reactants are, and any other by the mean of its two sides. There are no hydrogen bonds between unlike species, so NH3 and H2O are hindered too much. In 5678 of our rev-vdW-DF2 calculations of a fragment or a saddle in a layer of another, made after this rule was chosen, the mean rise was 0.52 eV, and 0.80 eV by this rule, whose mean error was 0.50 eV (77% of the rises' mean size). 40% of those layers were of O, CO, Cl or F, and 75% on pure metals. A full layer can jam, since a step's products need their whole size in it, which can give a false lack of growth. Growth can be very sensitive to those sizes: making one residue 7% smaller cut one cycle's a hundredfold, and giving fragments that differ only in H their own sizes, in place of one, moved some onsets by over 200 K, in several functionals alike. The model also assumes that H crowds only H, that bare metal atoms crowd only each other, that a co-reactant's own O, N, halogen, Si, B, Al or Zn species crowd only each other (but for O beside a halide or oxide precursor), and that all the rest crowd each other. In DFT's layers those groups do crowd each other. The assumption stands in for a real layer's defects and for reactions on top of it, so the groups' amounts can add up to more than a real face holds. One further run has a single group."}, "checks_against_measurements": ["This model missed our pass mark against published processes (70% of each outcome right, and temperatures within 50 K, better than guessing their median and 75% in order). So did an earlier version, whose cases guided its changes. It ran at its own doses, on flat faces, and is fitted to no case, but wasn't built blind to any. Growth counted, self-limited or not, at any temperature that the paper tried, unless one foreign solid stayed favoured. The figures are rev-vdW-DF2's. Its new cases are too few for a pass. Of 6 processes that grew the metal, it grew it in 3, but all of those are just old cases with one more dose. In 6 that grew an oxide or a nitride, it grew no metal, but nothing else either. For 7 precursors, its temperatures of decomposition were a mean 219 K from the published ones (42% of the absolute temperature; +162 K with its sign), or 120 K (23%; +40 K) if their carbon can become graphite, against 85 K for guessing their median. Many of the published ones are only upper bounds, and one is disputed. On the old cases, which are no test of the changes, it grew the metal in 19 of the 24 that did (RPBE in 4, and rev-vdW-DF2 in 2 if every adsorbate crowds every other), and wrongly in 3 of the 11 that didn't. It was off by 78 K (16%; +58 K) in 18 lowest reported temperatures of growth, against 47 K for guessing, and by 267 K (50%; +255 K) in 8 of decomposition, or 126 K (24%; +37 K) with graphite, against 86 K. Temperatures outside 50 to 650 °C count as those ends, and without graphite 9 of the 15 precursors didn't decompose below 650 °C. Most of the processes that grew the metal burn the ligands of Ru, Rh or Ir, and none confirms the model's growth from a chloride, or of a silicide or an aluminide.", "The model also missed our pass mark on published processes for Co, Cu, Ni, Pt, W and four nitrides, with no silicide or aluminide among them. They were listed beforehand, but the model was then changed after runs on closely related cycles, and a few weren't calculated. In rev-vdW-DF2 it grew the metal in 13 of 15 that did (7 if every adsorbate crowds every other, and 4 in RPBE), though two of those were only a Cu precursor's own decomposition. The count stayed at 13 until more of nitrogen's steps were added, which made it 14, but that came after these results had been seen, so the gain is no test. It grew the metal in just 2 of 12 more that had been set aside as poorer tests. It grew a conducting nitride in 2 of 10 that did, and only from 450 °C. Of 28 that gave an oxide, another nitride or nothing, it wrongly grew the conductor in 11 (4 with that crowding), and nothing in 14. With O₂ or O₃ as the only co-reactant, all 12 processes of Co, Cu, Ni and W really gave oxides, but it gave the metal in 7. It was off by a mean 122 K (23% of the absolute temperature; +89 K with its sign) in 11 lowest reported temperatures of growth, most of all on the nitrides, against 79 K for guessing their median. In 11 temperatures of decomposition, many only bounds and none on Cu or Ni, it was off by 264 K (51%; +264 K), or 135 K (26%; +84 K) with graphite, against 66 K. Those figures count as 650 °C the 2 that didn't grow below that, and the 7 that didn't decompose (1 with graphite).", "Against the tabulated enthalpies of 26 whole reactions of 12 precursors (halides, carbonyls and RuO₄), for each molecule of precursor, the mean absolute error was 1.57 eV (47% of the mean size) in rev-vdW-DF2, 1.59 (47%) in r²SCAN+rVV10, 1.94 (57%) in optB88-vdW and 1.76 (52%) in RPBE. Every one was too far uphill in every method, so the methods' spread doesn't show this error. VASP repeated three of them in all but RPBE, and was a further 0.05 to 0.36 eV uphill (2% to 13% of the error). In rev-vdW-DF2, 93 differences between them of over 0.3 eV (5.1 on average) were 15% off, and 95% had the right sign. So rev-vdW-DF2 missed our pass mark (0.5 eV and 15%). For 3 that burn two precursors' ligands, the mean absolute error was 5.53 eV (8.9% of the mean size) in rev-vdW-DF2, 4.46 (7.1%) in r²SCAN+rVV10, 5.67 (9.1%) in optB88-vdW and 4.88 (7.8%) in RPBE. So rev-vdW-DF2 missed our pass mark (the same).", "Against 15 barriers of small molecules on Ru, Rh, Ir and NiAl, derived from measurements (three are those of functionals that match molecular beams, one of them RPBE), the mean absolute error was 0.41 eV (46% of the mean size) in rev-vdW-DF2, 0.50 (55%) in r²SCAN+rVV10, 0.35 (39%) in optB88-vdW and 0.16 (18%) in RPBE. On average rev-vdW-DF2 put the 7 from the gas 0.56 eV (77%) too low, the 5 splittings on the surface 0.29 eV (31%) too low and the 3 recombinations 0.28 eV (22%) too high. In rev-vdW-DF2, 29 differences between them of over 0.2 eV (0.87 on average) were 58% off, and 86% had the right sign. So rev-vdW-DF2 missed our pass mark (0.2 eV and 25%, with differences under 50% off and 85% right in sign). RPBE met it. Trends between faces are barely tested. No measured case had a halogen, a precursor or a large ligand, or was on Mo or a silicide.", "Against 9 binding energies of H, O and small molecules on Ru, Rh and Ir, derived from measurements, the mean absolute error was 0.33 eV (29% of the mean size) in rev-vdW-DF2, 0.49 (43%) in r²SCAN+rVV10, 0.33 (29%) in optB88-vdW and 0.29 (25%) in RPBE. In rev-vdW-DF2, all of them were too strong. RPBE's error is mostly that of NH₃ and two alkanes, which it binds too weakly or not at all. In rev-vdW-DF2, 7 differences between them of over 0.2 eV (0.61 on average) were 25% off, and 100% had the right sign. So rev-vdW-DF2 missed our pass mark (0.2 eV and 25%, with differences under 50% off and 85% right in sign). Trends between faces are barely tested. No measured case had a halogen, a precursor or a large ligand, or was on Mo or a compound."], "this_network": {"fragments": 48, "steps": {"with a saddle": 67, "with no saddle on their lowest proposed path": 2, "with an estimated top": 6, "dropped, since a fragment of theirs falls apart by itself": 1}, "layers": 9}, "how_steps_are_given": "Each functional's list is the reaction energy and the barrier (electronic, in eV), and log10 of the rate constant per second at 200, 300 and 400 °C. All are for the bare face, and count from reactants that lie apart, so crowding changes them. A rate is the constant times each reactant's coverage, and a landing's is for one site at its dose's pressure. The bonds and the prefactor are rev-vdW-DF2's, and the prefactor goes with the electronic barrier at 300 °C. The lists of fastest steps rank only scissions, chosen transfers and desorption, and not additions or most other reverse steps, which may be faster.", "cycle": {"simulation": "rev-vdW-DF2's at 600 °C", "outcome": "self-limited growth, off the film's composition, with solid SiO2 favoured", "its last cycle's balance for each Mo atom, to two figures, without traces but with side reactions, which an endless supply of gas can make huge": "1.9 MoO2Cl2(g) + 1.8e+06 SiH2Cl2(g) → MoSi2(s) + 0.92 MoOCl2(g) + 4.8 SiHCl3(g) + 1.8e+06 SiCl2(g) + 1.2 SiH3Cl(g) + 2.9 SiO(g) + 1.8e+06 H2(g) + 8.2 HCl(g)", "route": "One closed route along that cycle's net flows, for one unit of MoSi2. Others run beside it, so its net reaction needn't be the balance.", "net": {"reaction": "MoO2Cl2(g) + 5 SiH2Cl2(g) → MoSi2(s) + SiCl2(g) + 2 SiO(g) + 10 HCl(g)", "electronic energy, and free energy at 200, 300 and 400 °C with each gas at 1 bar, in eV": {"rev-vdW-DF2": [9.06, 4.49, 3.6, 2.71], "r²SCAN+rVV10": [10.39, 5.82, 4.93, 4.03], "optB88-vdW": [9.9, 5.32, 4.43, 3.54], "RPBE": [9.1, 4.53, 3.63, 2.74]}, "agreement": "The functionals agree on the sign at 300 °C, where they differ by up to 1.33 eV, or 32% of its mean size.", "by_other_methods": {"about": "Enthalpy at 298 K, partly from measurement. The gases and the solid's free atoms are in each method, in Gaussians, with rev-vdW-DF2's vibrations. The atoms condense by their elements' measured enthalpies of sublimation (CRC Handbook, 2000), and a compound forms from its elements in rev-vdW-DF2. It has no spin–orbit coupling, whose lowering of a heavy atom would put deposition further downhill. No rate or simulation uses it. Against the tabulated enthalpies of 12 reductions of gaseous halides and oxides by H₂, the mean absolute error was 0.46 eV (20% of the mean size) in ωB97M-V, 0.55 (23%) in ωB97M(2) and 0.35 (15%) in CCSD(T). So ωB97M-V missed our pass mark (0.5 eV and 15%). On the 26 reactions by which the slabs' methods were checked, the mean absolute error was 0.72 eV (21% of the mean size) in ωB97M-V, 0.85 (25%) in ωB97M(2) and 0.32 (9.4%) in CCSD(T). On the 3 that burn ligands, the mean absolute error was 1.68 eV (2.7% of the mean size) in ωB97M-V, 1.68 (2.7%) in ωB97M(2) and 0.32 (2.1%) in CCSD(T) (on the 1 that gave a value). No scored case had Rh or Ir.", "enthalpy_at_25_°C_eV": {"CCSD(T)": 7.67, "ωB97M-V": 7.48, "ωB97M(2)": 8.25}}}, "doses": [{"dose": "MoO2Cl2", "sum": "MoO2Cl2(g) + 3 Si* → MoSi2(s) + SiCl2(g) + 2 O*", "steps": [{"step": "MoO2Cl2(g) → MoO2Cl2*", "rev-vdW-DF2": [-2.66, 0.0, 3.8, 3.7, 3.7], "r²SCAN+rVV10": [-3.02, 0.0, 3.8, 3.7, 3.7], "optB88-vdW": [-2.56, 0.0, 3.8, 3.7, 3.7], "RPBE": [-0.7, 0.0, 3.8, 3.3, 2.5]}, {"step": "MoO2Cl2* → MoO2Cl* + Cl*, with no saddle by assumption", "note": "Many starts of MoO2Cl2* fell apart as they relaxed on the learned potential PET-MAD, so the simulation lets it split and rejoin with no saddle, beside any path that has one. DFT didn't test that.", "reaction_energy_eV": {"rev-vdW-DF2": -0.79, "r²SCAN+rVV10": -0.76, "optB88-vdW": -0.82, "RPBE": -0.85}}, {"step": "MoO2Cl* → MoO2* + Cl*", "rev-vdW-DF2": [-0.01, 0.7, 6.0, 7.3, 8.2], "r²SCAN+rVV10": [0.04, 0.84, 4.4, 6.0, 7.1], "optB88-vdW": [-0.04, 0.68, 6.1, 7.4, 8.3], "RPBE": [-0.3, 0.55, 7.6, 8.6, 9.3], "bonds_at_the_saddle": "Mo–Cl 3.32 Å", "log10_prefactor": 13.4}, {"step": "MoO2* → MoO* + O*", "rev-vdW-DF2": [-0.22, 0.32, 9.1, 9.7, 10.2], "r²SCAN+rVV10": [-0.25, 0.36, 8.7, 9.4, 9.9], "optB88-vdW": [-0.22, 0.32, 9.2, 9.8, 10.2], "RPBE": [-0.27, 0.22, 10.2, 10.6, 10.9], "bonds_at_the_saddle": "Mo–O 3.18 Å", "log10_prefactor": 12.6}, {"step": "MoO* → Mo(s) + O*, as at a kink, with no saddle by assumption", "reaction_energy_eV": {"rev-vdW-DF2": -1.42, "r²SCAN+rVV10": -1.5, "optB88-vdW": -1.4, "RPBE": -0.92}}, {"step": "1/2 Mo(s) + Si* → 1/2 MoSi2(s)", "times": "2", "reaction_energy_eV": {"rev-vdW-DF2": -0.9, "r²SCAN+rVV10": -0.98, "optB88-vdW": -0.83, "RPBE": -0.88}}, {"step": "Cl* + Si* → SiCl*", "rev-vdW-DF2": [0.14, 1.08, 1.7, 3.7, 5.1], "r²SCAN+rVV10": [0.13, 1.22, 0.1, 2.4, 4.0], "optB88-vdW": [0.09, 1.03, 2.2, 4.1, 5.4], "RPBE": [-0.01, 0.91, 3.4, 5.1, 6.3], "bonds_at_the_saddle": "Si–Cl 2.17 Å", "log10_prefactor": 13.1}, {"step": "SiCl* + Cl* → SiCl2*", "rev-vdW-DF2": [0.33, 1.11, 1.0, 3.1, 4.5], "r²SCAN+rVV10": [0.36, 1.24, -0.3, 1.9, 3.6], "optB88-vdW": [0.3, 1.1, 1.1, 3.2, 4.6], "RPBE": [0.22, 1.1, 1.1, 3.1, 4.6], "bonds_at_the_saddle": "Si–Cl 3.04 Å", "log10_prefactor": 12.8}, {"step": "SiCl2* → SiCl2(g)", "rev-vdW-DF2": [2.56, 2.56, -9.5, -5.0, -1.8], "r²SCAN+rVV10": [2.89, 2.89, -12.9, -7.8, -4.2], "optB88-vdW": [2.55, 2.55, -9.4, -4.9, -1.7], "RPBE": [1.82, 1.82, -1.6, 1.6, 3.8], "log10_prefactor": 17.6}]}, {"dose": "SiH2Cl2", "sum": "5 SiH2Cl2(g) + 2 O* → 2 SiO(g) + 10 HCl(g) + 3 Si*", "steps": [{"step": "SiH2Cl2(g) → SiH2Cl2*", "times": "5", "rev-vdW-DF2": [-1.37, 0.0, 4.9, 4.9, 4.8], "r²SCAN+rVV10": [-1.5, 0.0, 4.9, 4.9, 4.8], "optB88-vdW": [-1.27, 0.0, 4.9, 4.9, 4.8], "RPBE": [-0.47, 0.0, 4.9, 4.9, 4.7]}, {"step": "SiH2Cl2* → SiHCl2* + H*", "times": "5", "rev-vdW-DF2": [-0.76, 0.0, 12.4, 12.4, 12.4], "r²SCAN+rVV10": [-0.76, 0.01, 12.4, 12.4, 12.4], "optB88-vdW": [-0.81, 0.0, 12.4, 12.4, 12.4], "RPBE": [-0.77, 0.0, 12.5, 12.4, 12.4], "bonds_at_the_saddle": "Si–H 1.81 Å", "log10_prefactor": 12.4}, {"step": "SiHCl2* → SiHCl* + Cl*", "times": "5", "rev-vdW-DF2": [-0.21, 0.85, 3.8, 5.4, 6.5], "r²SCAN+rVV10": [-0.18, 0.96, 2.7, 4.4, 5.7], "optB88-vdW": [-0.24, 0.84, 3.9, 5.5, 6.6], "RPBE": [-0.08, 0.82, 4.1, 5.6, 6.7], "bonds_at_the_saddle": "Si–Cl 2.31 Å", "log10_prefactor": 12.9}, {"step": "SiHCl* → SiCl* + H*", "times": "5", "rev-vdW-DF2": [-0.23, 0.56, 6.9, 7.9, 8.6], "r²SCAN+rVV10": [-0.28, 0.44, 8.2, 9.0, 9.5], "optB88-vdW": [-0.17, 0.64, 6.1, 7.2, 8.0], "RPBE": [-0.23, 0.4, 8.6, 9.3, 9.8], "bonds_at_the_saddle": "Si–H 1.86 Å", "log10_prefactor": 12.8}, {"step": "SiCl* + H* → HCl* + Si*", "times": "5", "rev-vdW-DF2": [1.77, 2.0, -7.0, -3.4, -0.8], "r²SCAN+rVV10": [1.92, 2.27, -9.9, -5.8, -2.9], "optB88-vdW": [1.82, 2.03, -7.3, -3.6, -1.1], "RPBE": [1.61, 2.16, -8.7, -4.8, -2.0], "bonds_at_the_saddle": "Si–Cl 2.66 Å, Cl–H 1.50 Å", "log10_prefactor": 14.2}, {"step": "Cl* + H* → HCl*", "times": "5", "rev-vdW-DF2": [1.91, 1.99, -6.9, -3.3, -0.7], "r²SCAN+rVV10": [2.05, 2.12, -8.4, -4.5, -1.8], "optB88-vdW": [1.91, 2.0, -7.1, -3.5, -0.9], "RPBE": [1.59, 1.82, -5.1, -1.8, 0.5], "bonds_at_the_saddle": "Cl–H 1.41 Å", "log10_prefactor": 14.2}, {"step": "HCl* → HCl(g)", "times": "10", "rev-vdW-DF2": [0.24, 0.24, 11.7, 12.0, 12.2], "r²SCAN+rVV10": [0.24, 0.24, 11.7, 12.0, 12.2], "optB88-vdW": [0.28, 0.28, 11.3, 11.7, 11.9], "RPBE": [-0.02, 0.0, 13.0, 13.1, 13.1], "log10_prefactor": 14.1}, {"step": "Si* + O* → SiO*", "times": "2", "rev-vdW-DF2": [0.19, 0.59, 6.7, 7.8, 8.6], "r²SCAN+rVV10": [0.29, 0.74, 5.2, 6.5, 7.5], "optB88-vdW": [0.12, 0.58, 6.9, 8.0, 8.7], "RPBE": [0.26, 0.59, 6.8, 7.8, 8.6], "bonds_at_the_saddle": "O–Si 2.30 Å", "log10_prefactor": 13.0}, {"step": "SiO* → SiO(g)", "times": "2", "rev-vdW-DF2": [2.32, 2.32, -7.3, -3.2, -0.3], "r²SCAN+rVV10": [2.62, 2.62, -10.6, -5.8, -2.6], "optB88-vdW": [2.24, 2.24, -6.5, -2.5, 0.3], "RPBE": [1.66, 1.66, -0.3, 2.6, 4.7], "log10_prefactor": 17.2}]}]}, "competing_reactions": {"fastest_steps_of_each_reactant_and_ligand": {"MoO2Cl2*": [{"step": "MoO2Cl2* → MoO2Cl* + Cl*, with no saddle by assumption", "values": "as above"}, {"step": "MoO2Cl2* → MoOCl2* + O*", "rev-vdW-DF2": [-1.0, 0.25, 10.5, 10.9, 11.2], "r²SCAN+rVV10": [-1.06, 0.26, 10.3, 10.8, 11.1], "optB88-vdW": [-1.01, 0.18, 11.1, 11.5, 11.7], "RPBE": [-1.0, 0.02, 12.9, 12.9, 12.9], "bonds_at_the_saddle": "Mo–O 2.71 Å", "log10_prefactor": 13.1}, {"step": "MoO2Cl2* + Si* → MoO2Cl* + SiCl*", "rev-vdW-DF2": [-0.64, 0.53, 8.5, 9.5, 10.1], "r²SCAN+rVV10": [-0.62, 0.66, 7.0, 8.3, 9.1], "optB88-vdW": [-0.73, 0.4, 9.9, 10.6, 11.1], "RPBE": [-0.87, 0.12, 12.8, 13.1, 13.1], "bonds_at_the_saddle": "Mo–Cl 4.17 Å, Cl–Si 2.16 Å", "log10_prefactor": 14.1}, {"step": "MoO2Cl2* → MoO2Cl2(g)", "rev-vdW-DF2": [2.66, 2.66, -8.5, -3.7, -0.4], "r²SCAN+rVV10": [3.02, 3.02, -12.3, -6.9, -3.1], "optB88-vdW": [2.56, 2.56, -7.5, -2.9, 0.3], "RPBE": [0.7, 0.7, 12.4, 13.1, 13.1], "log10_prefactor": 19.7}], "SiH2Cl2*": [{"step": "SiH2Cl2* → SiHCl2* + H*", "values": "as above"}, {"step": "SiH2Cl2* → SiH2Cl2(g)", "rev-vdW-DF2": [1.37, 1.37, 2.3, 4.8, 6.5], "r²SCAN+rVV10": [1.5, 1.5, 1.0, 3.7, 5.6], "optB88-vdW": [1.27, 1.27, 3.4, 5.7, 7.2], "RPBE": [0.47, 0.47, 12.0, 12.8, 13.1], "log10_prefactor": 16.9}, {"step": "SiH2Cl2* → SiH2Cl* + Cl*", "rev-vdW-DF2": [-0.91, 1.06, 1.5, 3.4, 4.8], "r²SCAN+rVV10": [-0.88, 1.18, 0.2, 2.4, 3.9], "optB88-vdW": [-0.99, 1.09, 1.1, 3.1, 4.6], "RPBE": [-0.8, 1.19, 0.1, 2.3, 3.8], "bonds_at_the_saddle": "Cl–Si 2.88 Å", "log10_prefactor": 12.8}]}, "the_precursor_alone": {"about": "One dose and purge of the precursor on the clean face at 400 °C, in rev-vdW-DF2's simulation.", "gases_given_off_less_taken_up_per_nm2": {"MoO2Cl2(g)": -15, "MoOCl3(g)": 9.7, "MoCl4(g)": 0.076, "SiCl2(g)": 0.02, "MoOCl2(g)": 0.018}, "left_on_each_nm2": {"O*": 20, "SiCl2*": 0.14}, "one_of_its_routes": "1/12 Mo5Si3(s) + MoO2Cl2(g) → 1/4 Mo3Si(s) + 2/3 MoOCl3(g) + 4/3 O*", "steps": [{"step": "MoO2Cl2(g) → MoO2Cl2*", "values": "as above"}, {"step": "MoO2Cl2* → MoOCl2* + O*", "times": "2/3", "values": "as above"}, {"step": "MoO2Cl2* → MoO2Cl* + Cl*, with no saddle by assumption", "times": "1/3", "values": "as above"}, {"step": "MoO2Cl* → MoOCl* + O*", "times": "1/3", "rev-vdW-DF2": [-0.35, 0.42, 9.6, 10.4, 10.9], "r²SCAN+rVV10": [-0.39, 0.48, 8.9, 9.8, 10.4], "optB88-vdW": [-0.36, 0.37, 10.1, 10.8, 11.2], "RPBE": [-0.32, 0.12, 12.7, 12.9, 13.1], "bonds_at_the_saddle": "Mo–O 2.73 Å", "log10_prefactor": 14.0}, {"step": "MoOCl* → MoO* + Cl*", "times": "1/3", "note": "Its lowest proposed path only rose, with no saddle, so the barrier is a lower bound for that path.", "rev-vdW-DF2": [0.12, 0.19, 10.5, 10.9, 11.1], "r²SCAN+rVV10": [0.19, 0.21, 10.4, 10.7, 11.0], "optB88-vdW": [0.1, 0.17, 10.7, 11.0, 11.3], "RPBE": [-0.26, 0.14, 11.1, 11.3, 11.5], "log10_prefactor": 12.6}, {"step": "MoOCl2* + Cl* → MoOCl3*", "times": "2/3", "rev-vdW-DF2": [0.74, 0.92, 3.3, 5.0, 6.2], "r²SCAN+rVV10": [0.8, 0.99, 2.6, 4.4, 5.7], "optB88-vdW": [0.72, 0.89, 3.7, 5.3, 6.5], "RPBE": [0.57, 0.72, 5.5, 6.8, 7.7], "bonds_at_the_saddle": "Mo–Cl 3.33 Å", "log10_prefactor": 13.1}, {"step": "MoOCl3* → MoOCl3(g)", "times": "2/3", "rev-vdW-DF2": [3.43, 3.43, -16.0, -9.8, -5.5], "r²SCAN+rVV10": [3.58, 3.58, -17.6, -11.2, -6.6], "optB88-vdW": [3.34, 3.34, -15.0, -9.0, -4.8], "RPBE": [1.63, 1.63, 3.2, 6.0, 8.0], "log10_prefactor": 20.3}, {"step": "MoO* → Mo(s) + O*, as at a kink, with no saddle by assumption", "times": "1/3", "values": "as above"}, {"step": "3/4 Mo5Si3(s) → 5/4 Mo3Si(s) + Si*", "times": "1/5", "reaction_energy_eV": {"rev-vdW-DF2": 0.93, "r²SCAN+rVV10": 1.01, "optB88-vdW": 0.9, "RPBE": 0.94}}, {"step": "5/3 Mo(s) + Si* → 1/3 Mo5Si3(s)", "times": "1/5", "reaction_energy_eV": {"rev-vdW-DF2": -1.21, "r²SCAN+rVV10": -1.34, "optB88-vdW": -1.14, "RPBE": -1.21}}]}, "by_thermodynamics": {"about": "Each reactant's most favourable overall reaction by itself or with the film, whatever its rate, among the calculated solids and this network's gases, by rev-vdW-DF2's free energy at 300 °C.", "MoO2Cl2": {"reaction": "11/8 Mo5Si3(s) + MoO2Cl2(g) → 21/8 Mo3Si(s) + SiO2(s) + 1/2 SiCl4(g)", "electronic energy, and free energy at 200, 300 and 400 °C with each gas at 1 bar, in eV": {"rev-vdW-DF2": [-3.89, -3.12, -2.97, -2.83], "r²SCAN+rVV10": [-4.5, -3.73, -3.59, -3.44], "optB88-vdW": [-4.11, -3.34, -3.2, -3.05], "RPBE": [-2.76, -2.0, -1.85, -1.71]}, "agreement": "The functionals agree on the sign at 300 °C, where they differ by up to 1.74 eV, or 60% of its mean size."}, "SiH2Cl2": {"reaction": "1/14 Mo5Si3(s) + SiH2Cl2(g) → 5/14 MoSi2(s) + 1/2 SiCl4(g) + H2(g)", "electronic energy, and free energy at 200, 300 and 400 °C with each gas at 1 bar, in eV": {"rev-vdW-DF2": [-0.37, -0.54, -0.57, -0.6], "r²SCAN+rVV10": [-0.38, -0.55, -0.58, -0.61], "optB88-vdW": [-0.26, -0.43, -0.46, -0.49], "RPBE": [-0.23, -0.4, -0.43, -0.46]}, "agreement": "The functionals agree on the sign at 300 °C, where they differ by up to 0.15 eV, or 29% of its mean size."}}, "decomposition_in_the_gas": {"method": "Single points in Gaussian bases in our DFT code, on PBE0-D3(BJ) structures, for the single steps that a search with the learned potential OrbMol-v2 found likeliest. Saddles have transition-state theory's rates, and bonds that break without one a ceiling, from rejoining at every collision. The rates are for 10 Pa of the vapour in 100 Pa of N2, and are forward ones alone, so less is lost where the products rejoin. Surfaces, chains and routes of several steps aren't counted, and can be far faster. Against 5 measured rates of silanes' and aluminium alkyls' eliminations at high pressure, the rates were off by a mean factor of 18.1 in ωB97M-V, 19.8 in PBE0-D3(BJ) and 86.0 in r²SCAN-D4. As free-energy barriers, in ωB97M-V, 8 differences between them of over 0.2 eV (0.68 on average) were 29% off, and 100% had the right sign. So ωB97M-V missed our pass mark (tenfold, with differences under 50% off and 85% right in sign). No transition metal's rate was checked, nor the slowing at low pressure. These rates aren't in the simulation.", "MoO2Cl2": {"fastest_at_400_°C": "MoO2Cl2 → MoO2Cl + Cl", "log10 of a ceiling on the calculated channels' forward rate per second at 200, 300 and 400 °C": {"ωB97M-V": [-27.8, -20.4, -15.4], "PBE0-D3(BJ)": [-28.8, -21.3, -16.1], "r²SCAN-D4": [-30.6, -22.7, -17.2], "ωB97M(2)": [-29.0, -21.4, -16.2], "CCSD(T)": [-27.8, -20.5, -15.4]}}, "SiH2Cl2": {"fastest_at_400_°C": "SiH2Cl2 → SiHCl + HCl", "log10 of the calculated channels' forward rate per second at 200, 300 and 400 °C": {"ωB97M-V": [-18.9, -13.3, -9.4], "PBE0-D3(BJ)": [-17.4, -12.1, -8.4], "r²SCAN-D4": [-18.2, -12.7, -8.9], "ωB97M(2)": [-19.7, -14.0, -10.0], "CCSD(T)": [-19.3, -13.6, -9.7]}}}}, "simulated_growth": {"about": "Simulated every 25 °C. Growth is the metal's atoms a nm² in the last cycle, and counts from 0.15. It's unlimited, as in chemical vapour deposition, if it's over 30 or if a dose of the precursor by itself still deposits over a quarter as much after 200 to 1,900 s of it, on the shared steps, which lack any traps or routes that this cycle's add. That deposit may then still be changing, by tenfold or more. What one reactant deposits otherwise is named at about that share, and etching is a net loss of the metal. Such rates assume an endless supply of gas. Self-limited growth needn't be saturated, since the cycle may clear the residues that stop a reactant by itself. A window is where growth is self-limited, the metal's share of the deposit is within 9 at.% of the film's, the precursor doesn't go on depositing with its residues, and no foreign solid is named. One is named only if it's favoured at the end of every dose (in unlimited growth, of the precursor's), among the elements and the incomplete set of compounds, nearly all binary, that were calculated. The face also has to hold over one atom a nm² of each of its foreign elements, even if only in whole ligands, so a solid may be favoured within a window too. Of several, the one that gains most for each of its atoms is named, though another may be more stable. All four functionals put every checked deposition from a halide, a carbonyl or RuO4 too far uphill, by about half of its enthalpy's mean size, so a lack of growth, or etching, may be false even where they agree.", "doubt": "MoOCl2 or SiO leaves as fast as its vapour pressure in the model allows at 550 to 650 °C in rev-vdW-DF2; 350 °C in r²SCAN+rVV10; 550 to 650 °C in optB88-vdW; 425 to 525 °C in RPBE. That rate is an upper bound, and the pressure can be several powers of ten off, so any etching, onset or end of growth there is unsure. Near or below the simulated amounts of O*, DFT's layers rebuild the face or react, so their saturation is unsure, and a real face may go on reacting.", "rev-vdW-DF2": {"outcomes": {"50 to 575 °C": "no growth of Mo5Si3, with solid SiO2 favoured", "600 to 625 °C": "self-limited growth, off the film's composition, with solid SiO2 favoured", "650 °C": "self-limited growth, off the film's composition, with solid SiO2 favoured; a dose converts or removes nearly all of the main solid within reach, so the amounts may depend on that assumed depth"}, "°C": [100, 150, 200, 250, 300, 350, 400], "Mo in a cycle": [0, 0.0077, 0, 0, 0, 0.012, 0], "Mo from the precursor alone": [0, 0.0065, 0, 0, 0, 0, 0], "still_changing_in_the_last_cycle": "175 °C", "earlier_cycles_that_did_grow_where_the_last_doesn't,_if_ten_or_more": {"200 °C": 14}, "at_400_°C_where_the_cycles_give_no_growth": {"left_on_each_nm2": {"O*": 20, "SiO*": 3.8, "Si*": 2.7}, "most_limiting_step": "SiCl2* → SiCl2(g), in the dose and purge of SiH2Cl2. Its barrier on the bare face is 2.56 eV. Made ten times faster both ways, it raises the growth a few cycles later from 4.6e-05 to 0.23, the most of 4 tried that pile up no residue. Over the last 20 of 200 more cycles the mean growth is 0.23 with that haste, and 1.3e-05 without."}}, "r²SCAN+rVV10": {"outcomes": {"50 to 650 °C": "no growth of Mo5Si3, with solid SiO2 favoured"}, "°C": [100, 150, 200, 250, 300, 350, 400], "Mo in a cycle": [0, 0, 0, 0, 0, 0, 0], "Si in a cycle": [0, 0, 0, 0, 0, 0, 0], "Mo from the precursor alone": [0, 0.0062, 0.018, 0, 0, 0, 0], "at_400_°C_where_the_cycles_give_no_growth": {"left_on_each_nm2": {"O*": 20, "SiO*": 1.8, "SiCl2*": 1.3, "Si*": 0.91}}}, "optB88-vdW": {"outcomes": {"50 to 600 °C": "no growth of Mo5Si3, with solid SiO2 favoured", "625 to 650 °C": "self-limited growth, off the film's composition, with solid SiO2 favoured"}, "°C": [100, 150, 200, 250, 300, 350, 400], "Mo in a cycle": [0, 0, 0, 0, 0, 0, 0], "Si in a cycle": [0, 0, 0, 0.005, -0.0064, 0, 0], "Mo from the precursor alone": [0, 0, 0, 0, 0, 0, 0], "where_the_film_loses_almost_only_Si,_which_can't_last": "300 °C", "earlier_cycles_that_did_grow_where_the_last_doesn't,_if_ten_or_more": {"225 °C": 10}, "at_400_°C_where_the_cycles_give_no_growth": {"left_on_each_nm2": {"O*": 20, "SiO*": 4.4, "Si*": 0.8, "SiCl*": 0.078}}}, "RPBE": {"outcomes": {"50 to 425 °C": "no growth of Mo5Si3, with solid SiO2 favoured", "450 to 475 °C": "self-limited growth, off the film's composition, with solid SiO2 favoured", "500 °C": "self-limited growth, off the film's composition", "525 to 650 °C": "self-limited growth, off the film's composition; a dose converts or removes nearly all of the main solid within reach, so the amounts may depend on that assumed depth"}, "°C": [100, 150, 200, 250, 300, 350, 400], "Mo in a cycle": [0.0065, 0, 0, 0, 0, 0, 0.013], "Si in a cycle": [0, 0, 0.025, 0, 0, 0, 0.026], "Mo from the precursor alone": [0, 0, 0, 0, 0, 0, 0], "still_changing_in_the_last_cycle": "150 to 200 °C", "at_400_°C_where_the_cycles_give_no_growth": {"left_on_each_nm2": {"O*": 9.6, "Si*": 0.57}, "most_limiting_step": "SiO* → SiO(g), in the dose and purge of SiH2Cl2. Its barrier on the bare face is 1.66 eV. Made ten times faster both ways, it raises the growth a few cycles later from 0.013 to 0.18, the most of 22 tried that pile up no residue. Over the last 20 of 200 more cycles the mean growth is 0.21 with that haste, and 0.013 without. The gas's vapour pressure may be what limits it."}}, "rev-vdW-DF2, if every adsorbate crowds every other": {"50 to 575 °C": "no growth of Mo5Si3, with solid SiO2 favoured", "600 to 650 °C": "self-limited growth, off the film's composition, with solid SiO2 favoured"}, "rev-vdW-DF2, if a metal atom can join or leave the film with one halogen, as at a kink": {"50 to 575 °C": "no growth of Mo5Si3, with solid SiO2 favoured", "600 to 625 °C": "self-limited growth, off the film's composition, with solid SiO2 favoured", "650 °C": "self-limited growth, off the film's composition, with solid SiO2 favoured; a dose converts or removes nearly all of the main solid within reach, so the amounts may depend on that assumed depth"}}, "one_simulated_cycle": {"about": "Cycle 9 of rev-vdW-DF2's simulation at 600 °C, on each nm². Only the largest amounts are given.", "doses": [{"dose": "MoO2Cl2", "gases_given_off_less_taken_up": {"MoO2Cl2(g)": -1.1, "SiCl2(g)": 0.6, "MoOCl2(g)": 0.54, "SiO(g)": 0.54, "MoO2Cl(g)": 0.016}, "left_after_its_purge": {"O*": 20, "Si*": 4.1, "SiO*": 2.7}, "change_in_solids": {"MoSi2(s)": 0.59}}, {"dose": "SiH2Cl2", "gases_given_off_less_taken_up": {"SiH2Cl2(g)": -1100000, "H2(g)": 1100000, "SiCl2(g)": 1100000, "HCl(g)": 4.8, "SiHCl3(g)": 2.8, "SiO(g)": 1.2, "SiH3Cl(g)": 0.69}, "left_after_its_purge": {"O*": 20, "Si*": 7.5, "SiO*": 1.6}, "change_in_solids": {}}]}, "simulated_window_up_to_400_°C": {"rev-vdW-DF2": "none", "r²SCAN+rVV10": "none", "optB88-vdW": "none", "RPBE": "none", "agreement": "No functional has one.", "rev-vdW-DF2, if every adsorbate crowds every other": "none", "rev-vdW-DF2, if a metal atom can join or leave the film with one halogen, as at a kink": "none"}}